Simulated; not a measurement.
{"formula": "Sc7SbS5", "space_group": "Cmcm", "property": "relaxed structure and formation energy", "method": {"name": "r²SCAN", "program": "dft", "known_error": "On compounds other than oxides and halides in our tests, it missed measured formation enthalpies by 0.06 eV per atom and volumes by 1.6% on average. Its competing phases and elements may have used one too. Put on one zero, their energies agreed within 0.13 meV per atom in nine of ten, but about one magnetic run in fifty ended in another state."}, "notes": ["A learned potential took the relaxation's first steps, and DFT finished it. No distortion of lower symmetry was looked for, except any that an order of spins or orbitals brings, so the crystal may be unstable against one.", "The values with spin–orbit coupling rest on a further run, with no atom moved. All the others leave it out.", "The hull is built from a list of measured and predicted phases of these elements, in the same method. Most of those were relaxed by a learned potential and then loosely by DFT, which in a few left the potential's cell as it was.", "In our tests the cohesive energies of 22 transition metals missed by 0.4 eV per atom on average, and a compound carries its elements' errors in proportion.", "The states at the Fermi level are averaged over about 0.1 eV.", "A label such as Sc1 counts that element's sites, in the structure's order.", "The formation energy is relative to hcp Sc (ferromagnetic in r²SCAN, unlike the real metal; the moments lower that metal by about 40 meV per Sc atom), rhombohedral Sb and orthorhombic S₈.", "Our list of phases has no other structure of this formula, so none was compared."], "structure": {"cell": {"a": 3.745, "b": 12.142, "c": 21.814}, "sites": [["Sc", "4c", 0, 0.4832, 0.25], ["Sc", "8f", 0, 0.0955, 0.6143], ["Sc", "8f", 0, 0.1755, 0.1735], ["Sc", "8f", 0, 0.3602, 0.5364], ["Sb", "4c", 0, 0.803, 0.25], ["S", "4a", 0, 0, 0], ["S", "8f", 0, 0.2747, 0.0716], ["S", "8f", 0, 0.4555, 0.6403]], "relaxed_in": "r²SCAN", "before_relaxation": {"source": "a calculated one from the Alexandria database", "space_group": "Cmcm", "cell": {"a": 3.75, "b": 12.129, "c": 21.921}, "sites": [["Sc", "4c", 0, 0.4851, 0.25], ["Sc", "8f", 0, 0.0936, 0.6139], ["Sc", "8f", 0, 0.1766, 0.1731], ["Sc", "8f", 0, 0.3617, 0.5365], ["Sb", "4c", 0, 0.8038, 0.25], ["S", "4a", 0, 0, 0], ["S", "8f", 0, 0.2753, 0.0713], ["S", "8f", 0, 0.4546, 0.6405]]}}, "values": {"formation_energy_eV_per_atom": -1.824, "energy_above_hull_meV_per_atom": 17, "cohesive_energy_eV_per_atom": 5.32, "band_gap_eV": 0.0, "states_at_fermi_level_per_eV_per_atom": 0.64, "unenhanced_sommerfeld_coefficient_mJ_per_K2_per_mol_of_atoms": 1.52, "density_g_per_cm3": 4.0, "volume_Å3_per_atom": 19.07, "magnetic_order": "none", "formation_energy_with_spin_orbit_eV_per_atom": -1.824, "band_gap_with_spin_orbit_eV": 0.0, "states_at_fermi_level_with_spin_orbit_per_eV_per_atom": 0.64, "dimensions_of_bonding": 3, "is_polar": false, "nearest_neighbours_Å": {"Sc–S": 2.51, "Sc–Sb": 2.88}, "neighbours": {"Sc1": "2 S at 2.51 Å (145° apart), 2 Sb at 2.88 Å and 8 Sc (4 at 3.43 and 4 at 3.63 Å)", "Sc2": "5 S (2 at 2.59, 2 at 2.62 and 1 at 2.75 Å), 1 Sb at 3.21 Å and 12 Sc at 3.53 to 3.82 Å", "Sc3": "3 S (1 at 2.53 and 2 at 2.56 Å), 2 Sb at 2.95 Å and 8 Sc at 3.34 to 3.59 Å", "Sc4": "6 S at 2.54 to 2.65 Å and 12 Sc at 3.55 to 3.82 Å [ScS₆ octahedron]", "Sb": "8 Sc (2 at 2.88, 4 at 2.95 and 2 at 3.21 Å)", "S1": "6 Sc (4 at 2.65 and 2 at 2.75 Å)", "S2": "6 Sc at 2.53 to 2.62 Å", "S3": "6 Sc at 2.51 to 2.59 Å"}, "shortest_distances_of_other_pairs_Å": {"Sb–Sb": 3.74}, "lowest_mixture_of_other_formulas": [{"formula": "ScS", "space_group": "P6_3/mmc", "share_of_atoms": 0.769, "formation_energy_eV_per_atom": -2.123, "structure_is_by_analogy": true}, {"formula": "Sc2Sb", "space_group": "P4/nmm", "share_of_atoms": 0.231, "formation_energy_eV_per_atom": -0.899, "structure_is_from": "the Materials Project"}], "energy_above_that_mixture_meV_per_atom": 17}, "notes_on_the_results": {"notes": ["Through its 2 to 6 S, each Sc shares edges with 0 to 12 Sc, and corners with 6 to 10 Sc (Sc–S–Sc 85 to 180°). That count leaves out Sb.", "No lower state came from starting with parallel or opposed spins. The first, coarse run had moments, which died in the relaxation."]}, "run_times": {"relaxation_and_ground_state": ["The learned potential PET-MAD, first guess at the structure, which DFT may not use (26 atoms): 14 s on 4 vCPUs (AMD EPYC).", "r²SCAN single point (26 atoms, 24 k-points, spin-polarised): 54 s on 4 vCPUs (AMD EPYC).", "r²SCAN single point, 12 runs: from 12 s (26 atoms, 80 k-points, light settings) to 88 s (52 atoms, 48 k-points, spin-polarised, light settings) on 16 vCPUs (AMD EPYC), summing to 6.5 min.", "r²SCAN relaxation, 2 runs (26 atoms, 80 k-points, spin-polarised, 5 steps): 60 to 67 s each on 16 vCPUs (AMD EPYC).", "r²SCAN single point with band energies (26 atoms, 96 k-points, bands at 101 k-points): 40 s on 16 vCPUs (AMD EPYC).", "r²SCAN single point with density of states (26 atoms, 54 k-points, 432-point k-mesh for the density of states): 35 s on 16 vCPUs (AMD EPYC).", "r²SCAN+SOC single point with density of states (26 atoms, 54 k-points, 432-point k-mesh for the density of states): 1.8 min on 16 vCPUs (AMD EPYC).", "Together these used 3.2 vCPU-hours."]}}